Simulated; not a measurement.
{"formula": "Mn5O8", "space_group": "C2/m", "property": "surface energy and band edges", "of": {"face": "(0 0 1)", "termination": "half a plane of O, with half a plane of O at 0.13 Å, half a plane of Mn at 0.43 Å, half a plane of O at 0.72 Å, half a plane of O at 0.85 Å and Mn at 2.01 Å beneath it as cut"}, "method": {"name": "r²SCAN+U (U = 1.7 eV on Mn) on a slab, with HSE06 for the band edges that are marked so", "program": "dft"}, "notes": ["The cut isn't flat, but goes round some atoms.", "The cut breaks 16.8 Mn–O (1.89 to 2.31 Å) bonds per nm², for the two new faces together.", "With a U, the d or f electrons at a face may have several states, and no other was sought.", "The slab is bare and stoichiometric. A learned potential (PET-OMat) chose its cut and starting positions, from which r²SCAN+U relaxed it, with its middle held.", "The remaining notes are on the crystal's structure and ground state.", "In our tests on oxides, the gap in r²SCAN with a U missed measured ones by 0.5 eV on average, and was about as often too wide as too narrow.", "r²SCAN+U can choose the wrong magnetic order, or give one to a crystal that really has none."], "caution": "Some of these results are doubtful; see the notes after them.", "structure": {"cell": {"a": 10.358, "b": 5.731, "c": 4.876, "beta": 109.28}, "sites": [["Mn", "2a", 0, 0, 0], ["Mn", "4h", 0, 0.2595, 0.5], ["Mn", "4i", 0.2809, 0, 0.8439], ["O", "4i", 0.1026, 0, 0.4073], ["O", "4i", 0.3944, 0, 0.5643], ["O", "8j", 0.1097, 0.2252, 0.8942]], "relaxed_in": "r²SCAN+U (U = 1.7 eV on Mn)", "starting_structure": "a measured one from the Crystallography Open Database", "slab": {"atoms": 130, "thickness_A": 23.0, "surface_cell": {"a": 5.73, "b": 10.36, "gamma": 90.0}}}, "values": {"surface_energy_J_per_m2": null, "ionisation_energy_eV": null, "electron_affinity_eV": null}, "ground_state": {"method": "r²SCAN+U", "program": "dft", "energy_above_hull_meV_per_atom": 0, "magnetic_order": "antiferromagnetic", "kind_of_order_is_decided_in_this_method": false}, "notes_on_the_results": {"notes": ["The slab, or the cell that it's set against, may not have kept the crystal's state of spins and orbitals, since the slab has under a quarter of that cell's gap. So its figures are unreliable, and none is given as a value."], "on_the_method": {"known_error": "None applies, since it gives no value."}}, "run_times": {"this_property": ["The learned potential PET-OMat, first guess at the structure, which DFT may not use (26 atoms): 8 s on 4 vCPUs (Intel Xeon).", "The learned potential PET-OMat, screening and relaxations of candidate slabs, 5 runs: from 68 s (at most 96 atoms, 1 face) to 6.2 min (at most 200 atoms, 7 faces) on 16 vCPUs, summing to 16 min.", "r²SCAN+U relaxation in a fixed cell, 6 runs (spin-polarised, cell with vacuum): from 47 s (52 atoms, 12 k-points, 4 steps) to 8.8 min (130 atoms, 12 k-points, 6 steps) on 16 vCPUs (AMD EPYC), summing to 19 min.", "r²SCAN+U single point, 12 runs (spin-polarised): from 10 s (26 atoms, 60 k-points) to 5.0 min (130 atoms, 15 k-points, cell with vacuum) on 16 vCPUs (AMD EPYC), summing to 16 min.", "r²SCAN+U single point with band energies, 3 runs (spin-polarised, cell with vacuum): from 4.5 min (78 atoms, 20 k-points, bands at 28 k-points) to 11 min (130 atoms, 15 k-points, bands at 18 k-points) on 16 vCPUs (AMD EPYC), summing to 21 min.", "r²SCAN+U single point with band energies (26 atoms, 30 k-points, bands at 1 k-point, spin-polarised): 17 s on 4 vCPUs (AMD EPYC).", "HSE06 single point with band energies (26 atoms, 30 k-points, bands at 8 k-points, spin-polarised): 62 s on 16 vCPUs (AMD EPYC).", "HSE06 single point (52 atoms, 9 k-points, spin-polarised, cell with vacuum): 40 min on 16 vCPUs (AMD EPYC).", "HSE06 single point, 2 runs (78 atoms, 6 k-points, spin-polarised, cell with vacuum): 72 to 95 min each on 32 vCPUs (AMD EPYC).", "Together these used 119 vCPU-hours.", "These runs were for 3 cuts of its faces together."]}}